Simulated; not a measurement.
{"formula": "EuZn2P2", "space_group": "P-3m1", "property": "relaxed structure and ground state", "method": {"name": "HSEsol", "program": "our DFT code", "in_general": "The crystal is relaxed with density functional theory in our DFT code, a plane-wave PAW code, using HSEsol, a hybrid of PBEsol with a quarter of exact exchange at short range, with spin. DFT starts from a learned potential's guess (PET-MAD or PET-OMat) where that lies near the starting structure, and from the starting structure too where the guess goes far. A few collinear magnetic orders are tried wherever a moment survives, and the relaxation keeps the starting symmetry unless such an order lowers it. All this is at 0 K, for perfectly ordered crystals, without zero-point energy, spin–orbit coupling, a Hubbard U or long-range dispersion forces. Here r²SCAN relaxes each crystal first and searches its magnetic orders. HSEsol then relaxes it again on a coarser k-mesh, and its energy is corrected to the usual mesh by the change that r²SCAN shows between the two. In HSE06, where we tested it, that leaves an error of about 2 meV per atom in an insulator, and up to 20 in a metal. Where both functionals give a crystal no moments and a gap of over 0.15 eV, and r²SCAN shows that the coarser mesh displaces its structure, that is corrected in the same way.", "caveats": ["With divalent europium a hybrid's gap can depend on the code. In HSE06, on the same structures of 18 such crystals, VASP's gap was 6 to about 75% narrower than that of our DFT code, with a median of 13%. The difference was mostly about 0.2 eV, so it matters most in narrow gaps. Our DFT code is probably nearer to HSE06's own result, since its all-electron and PAW gaps agreed within 3% in three such crystals, though no independent code has confirmed that.", "HSEsol keeps HSE06's screening length, which HSE06's authors chose partly by its agreement with 13 solids' measured band gaps, and this crystal may have been among them."]}, "notes": ["Eu's 4f electrons are in the valence. Functionals often place such levels poorly, and we haven't tested HSEsol on them."], "caution": "Some of these results are doubtful; see the notes after them.", "values": {"volume_Å3_per_atom": 19.58, "density_g_per_cm3": 5.85, "formation_energy_eV_per_atom": -0.831, "band_gap_eV": 0.49, "least_direct_gap_eV": 1.19, "magnetic_order": "ferromagnetic", "net_spin_moment_μB_per_formula_unit": 7.0, "largest_atomic_spin_moment_μB": 6.87}, "structure": {"cell": {"a": 4.043, "c": 6.913}, "sites": [["Eu", "1a", 0, 0, 0], ["Zn", "2d", "1/3", "2/3", 0.3687], ["P", "2d", "1/3", "2/3", 0.7306]], "relaxed_in": "HSEsol", "starting_structure": "a calculated one from the Materials Project", "before_relaxation": {"space_group": "P-3m1", "cell": {"a": 4.064, "c": 6.911}, "sites": [["Eu", "1a", 0, 0, 0], ["Zn", "2d", "1/3", "2/3", 0.3659], ["P", "2d", "1/3", "2/3", 0.7298]]}}, "notes_on_the_results": {"notes": ["Relaxed EuZn₂P₂: space group P-3m1, 5 atoms in the primitive cell, 19.58 Å³ per atom, 5.85 g/cm³", "Neighbours: Eu has 6 P at 2.99 Å and 6 Zn at 3.46 Å [EuP₆ octahedron, angles 85 to 95°]. Zn has 4 P (3 at 2.43 and 1 at 2.50 Å), 3 Zn at 2.96 Å and 3 Eu at 3.46 Å [ZnP₄ tetrahedron, angles 106 to 112°]. P has 4 Zn (3 at 2.43 and 1 at 2.50 Å) and 3 Eu at 2.99 Å.", "Formation energy: −0.831 eV per atom, from distorted bcc Eu (space group Cmme, antiferromagnetic in the lowest state that our search found in HSEsol), hcp Zn (space group P6_3/mmc) and black P (space group Cmce; measured enthalpies usually start from red P or else from white P, which lies higher).", "Magnetism: undecided, since HSEsol can't rank its best parallel and opposed orders. The results here are for the one that is ferromagnetic, with a net moment of 7.00 μB per formula unit (μ₀M = 0.833 T). The moments within atomic spheres, whose radii are about 0.4 of each atom's shortest bond and so grow with it, are Eu 6.87 μB. r²SCAN searched the magnetic orders from seven collinear starts, and its best with opposed spins was then relaxed in HSEsol too. In HSEsol that lies within 0.1 meV per Eu of parallel spins, which is too little to rank them. In r²SCAN itself, the best order with opposed spins lies 3.6 meV per Eu above parallel spins.", "HSEsol began from r²SCAN's result, and ran on a coarser k-mesh. r²SCAN makes this crystal a metal, unlike HSEsol, so it can't correct the energy for that mesh, which may leave it off by a few meV per atom.", "r²SCAN had relaxed the crystal to 19.67 Å³ per atom.", "Band gap (HSEsol): 0.49 eV, indirect, from Γ to M. Both edges belong to the majority spin. The least direct gap within one spin is 1.19 eV, at L. On this structure r²SCAN has no gap."]}, "run_times": {"this_calculation": ["Our DFT code, r²SCAN single point, 11 runs (spin-polarised): from 6 s (5 atoms, 375 k-points, light settings) to 20 s (5 atoms, 1,176 k-points) on 4 vCPUs (AMD EPYC), summing to 1.9 min.", "Our DFT code, r²SCAN single point, 7 runs (spin-polarised): from 6 s (10 atoms, 250 k-points, light settings) to 17 s (20 atoms, 144 k-points, light settings) on 16 vCPUs (AMD EPYC), summing to 77 s.", "Our DFT code, r²SCAN relaxation (5 atoms, 450 k-points, spin-polarised, 5 steps): 9 s on 16 vCPUs (AMD EPYC).", "Our DFT code, HSEsol single point, 4 runs (spin-polarised): from 44 s (5 atoms, 144 k-points) to 93 s (10 atoms, 72 k-points) on 16 vCPUs (AMD EPYC), summing to 4.3 min.", "Our DFT code, PBEsol+U single point, 6 runs (36 k-points, spin-polarised): from 4 s (5 atoms) to 7 s (10 atoms) on 4 vCPUs, summing to 32 s.", "Our DFT code, PBEsol+U search for the lowest filling of the orbitals, 3 runs (36 k-points, spin-polarised, light settings): from 4 s (5 atoms) to 11 s (10 atoms) on 4 vCPUs (AMD EPYC), summing to 19 s.", "Our DFT code, HSEsol relaxation, 2 runs (spin-polarised, 4 steps): 2.1 min (5 atoms, 144 k-points) and 3.7 min (10 atoms, 72 k-points) on 16 vCPUs (AMD EPYC).", "Our DFT code, r²SCAN single point with band energies, 2 runs (5 atoms, 1,029 k-points, spin-polarised): 11 s (bands at 274 k-points) and 13 s (bands at 915 k-points) on 16 vCPUs (AMD EPYC).", "Our DFT code, r²SCAN single point with band energies, 3 runs (5 atoms, 1,029 k-points, spin-polarised): from 14 s (bands at 1 k-point) to 20 s (bands at 15 k-points) on 4 vCPUs, summing to 50 s.", "Our DFT code, HSEsol single point with band energies, 2 runs (5 atoms, 196 k-points, bands at 7 k-points, spin-polarised): 69 to 82 s each on 16 vCPUs (AMD EPYC).", "Together these used 4.1 vCPU-hours."]}}